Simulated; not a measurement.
{"formula": "Ba2TmNbO6", "space_group": "Fm-3m", "property": "point defect", "of": {"defect": "K on Ba's site"}, "method": {"name": "r²SCAN supercell at one k-point, searched from several starting structures in PBEsol, corrected for its size, and set against HSE06's band edges", "program": "VASP 6.6.1, with our DFT code for the band edges and the permittivity, and pydefect 0.10.1 for the correction", "known_error": "Twenty-four acceptors' levels were 0.26 eV from measured ones on average, and mostly too deep, and localised holes were up to 0.8 eV too deep; formation energies were 0.5 eV off for Schottky and Frenkel pairs, nearly all in halides, and a like calculation of neutral oxygen vacancies was 0.8 eV off."}, "notes": ["Charges from +1 to −1 were calculated, in a supercell of 60 atoms whose images lie 10.3 Å apart. There, at one mean-value k-point, away from Γ, VASP relaxed nine defect structures with PBEsol, and then, with r²SCAN, the best at each charge that the defect held. A relaxation stops, often at its first step in the second functional, once it is predicted to gain under 4 meV more in the first or 8 meV in the second, and that gain is counted. One that runs out of steps may have up to 50 meV left. The size correction (after Kumagai and Oba) uses a static permittivity of 45.", "Aligned by the mean electrostatic potential, HSE06's valence-band top lies 0.72 eV below r²SCAN's, and its conduction-band bottom 0.32 eV above r²SCAN's, whose gap is 3.46 eV with the supercell's settings. The 4f electrons of Tm are held in the core, so any band edge, level or trapping that they would bring is left out. Unless it is said below, a deep level stays put while those edges move, so its depth changes by that edge's shift.", "The remaining notes are on the crystal's structure and ground state.", "Tm is calculated as trivalent, with its 4f electrons held in the core, so their moment and levels are left out. Its PAW file is pslibrary's, regenerated with an added f projector that was set by agreement with VASP.", "Tm's empty 4f level may really lie below the conduction band, and narrow the gap.", "The gap in r²SCAN is usually too narrow, unless a real 4f level lies inside it."], "caution": "Some of these results are doubtful; see the notes after them.", "structure": {"cell": {"a": 8.396}, "sites": [["Ba", "8c", 0.25, 0.25, 0.25], ["Tm", "4a", 0, 0, 0], ["Nb", "4b", 0.5, 0.5, 0.5], ["O", "24e", 0.2622, 0, 0]], "relaxed_in": "r²SCAN", "starting_structure": "a calculated one from the Materials Project"}, "values": {"host_band_gap_eV": 4.5, "stable_charges": [1, 0, -1], "transition_levels": [{"charges": "+1/0", "above_valence_band_eV": null, "below_conduction_band_eV": null}, {"charges": "0/-1", "above_valence_band_eV": 0.62, "below_conduction_band_eV": 3.88, "kind": "hole localised at the defect"}], "formation_energy_with_fermi_level_at_valence_band_top_eV": {"+1": 0.98, "0": 1.23, "-1": 1.85}, "formation_energy_with_fermi_level_in_mid_gap_eV": -0.4, "growth_for_these_energies": {"favours_the_defect": "most", "chemical_potentials_from_elements_at_0_K_eV": {"K": -2.02, "Ba": -5.38}, "in_equilibrium_with": ["O₂ gas at 1000 K and 1 bar", "solid Tm₂O₃ from the Materials Project", "solid K₃NbO₄ (structure by analogy)", "solid K₂BaNb₂O₇ from OQMD"]}, "unpaired_electrons": {"+1": 0, "0": 1, "-1": 0}, "capture_of_a_carrier": {"charge_before": 0, "captures": "electron", "zero_phonon_line_eV": 3.88, "relaxation_energy_eV": 1.26, "mean_phonon_energy_meV": 52, "huang_rhys_factor": 24.4, "classical_barrier_to_nonradiative_capture_eV": 1.36, "emission_peak_if_radiative_eV": 2.61, "emission_width_at_300_K_eV": 0.69}}, "ground_state": {"method": "r²SCAN", "program": "our DFT code", "energy_above_hull_meV_per_atom": 0, "magnetic_order_without_4f_moments": "none"}, "notes_on_the_results": {"notes": ["The level (+1/0) isn't settled, since if the localised hole comes out too deep, it comes out too near the valence band. The crossing (+1/−1) doesn't depend on that, and lies 0.43 eV above the valence-band top. At the level (0/−1) the hole is localised on a pair of O that were 2.82 Å apart. Its energy is taken from the orbital that it empties, in the distorted cell with that orbital filled, since r²SCAN would spread it out, and moves with the valence-band top from r²SCAN to HSE06.", "At a charge of −1, it has 12 O at 3.01 to 3.05 Å, 4 Tm at 3.61 Å and 4 Nb at 3.62 Å, where Ba had 12 O at 2.97 Å, 4 Tm at 3.64 Å and 4 Nb at 3.64 Å. At a charge of +1, it has 12 O at 2.66 to 3.22 Å, where Ba had 12 O at 2.97 Å, and 2 O atoms have moved 0.7 to 0.8 Å towards the defect's site, and two O have formed a bond of 1.52 Å. At a charge of 0 the defect has the localised hole. It is shared by two O, which close from 2.82 to 2.42 Å and hold 41% and 38% of its orbital.", "At a charge of 0 the defect can capture an electron from the conduction-band bottom, which frees 3.88 eV. The atoms then move, by 3.2 amu^½ Å in mass-weighted distance, and give 1.26 eV to phonons, so the emission peaks at 2.61 eV. Of that relaxation, 0.38 eV is the correction for the cell's size, mostly for the ions' polarisation beyond it. The motion and its forces are only those within the cell. By the forces that set off that motion, the phonons' mean energy is 52 meV, and so the Huang–Rhys factor is 24. That makes the band 0.60 eV wide at half its height in the cold, and 0.69 eV at 300 K. The two states' parabolas cross 1.4 eV up, which is the classical barrier to capture without light. Any error in HSE06's gap passes into these energies. Stiff modes rule the phonons' mean energy, so the Huang–Rhys factor is a lower bound. The electron is taken from its band's edge, though by this method it first traps itself in this crystal, by 0.18 eV, which would lower the zero-phonon line by as much. In our tests in GaN, this method's emission peaks were 0.15 to 0.9 eV too low.", "By this method a hole also traps itself in the perfect crystal, by 0.44 eV, so no more than the rest of its depth binds it to the defect.", "These numbers aren't settled, and are only for information. Counted from the valence-band top, the runs put the level (+1/0) at 0.25 eV.", "O₂ is taken as no richer than at 1000 K and 1 bar, and all else is at 0 K. With the Fermi level less than 2.65 eV below the conduction-band bottom its energy is below zero, so it would form until it had pushed the Fermi level back.", "The charge 0 is stable by only 0.19 eV, which is within this method's error, so it may not be stable at all. This K has no valence electron left to give once the defect's charge is −1, so at +1 the further holes are on the host's atoms. Only the nearest neighbours are listed, so longer bonds may be left out. In such a compound of Nb, HSE06's gap may be too wide as well as too narrow, and the levels' depths err with it. The edges' error also passes into the formation energies of charged states, and of those with a shallow or localised carrier.", "Another form of this crystal is 1 meV per atom lower, so this one may be unstable to a distortion that this supercell can't hold."]}, "run_times": {"this_property": ["Our DFT code, r²SCAN single point (10 atoms, 4×4×4 k-mesh): 6 s on 4 vCPUs (AMD EPYC).", "Our DFT code, HSE06 single point (10 atoms, 4×4×4 k-mesh): 11 s on 16 vCPUs (AMD EPYC).", "Our DFT code, r²SCAN single point with band energies (10 atoms, 5×5×5 k-mesh, bands at 4 k-points): 5 s on 4 vCPUs (AMD EPYC).", "Our DFT code, r²SCAN DFPT Γ-point phonons, permittivity and Born charges with their ground state (10 atoms, 4×4×4 k-mesh, 4×4×4 k-mesh for the field's response in a reduced basis, 8×8×8 k-mesh for the sum of the electric susceptibility): 3.4 min on 4 vCPUs (AMD EPYC).", "pydefect, finite-size charge corrections, 15 runs: 2 to 3 s each on 4 vCPUs (AMD EPYC), summing to 42 s.", "Its runs, timed or not, include those on the perfect crystal, and any on an element, but not those behind its hull of competing phases."]}}